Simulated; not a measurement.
{"formula": "MgGa2GeN4", "space_group": "I-42m", "property": "elastic stiffness", "method": {"name": "r²SCAN, from the stresses under strains of about 1% with the atoms relaxed, at 0 K", "program": "dft", "known_error": "In our tests of r²SCAN on semiconductors and insulators without moments, the bulk modulus was typically 6% from the measured one (167 crystals), and the shear modulus 4%, mostly too high (57)."}, "notes": ["The constants are the independent ones, in Voigt's notation, with x along a and y in the plane of a and b.", "The first three moduli are a polycrystal's, as Hill's means of Reuss's and Voigt's bounds, and they give the sound speeds and the Debye temperature. The hydrostatic bulk modulus is a single crystal's, in the limit of zero pressure. The minimum conductivity is Cahill's estimate of what vibrations alone would carry in the same solid fully disordered, at high temperature, and isn't the crystal's.", "An elastically stable crystal can still have unstable vibrations.", "The remaining notes are on the crystal's structure and ground state.", "The gap in r²SCAN is typically 20 to 30% too narrow, by our tests."], "values": {"bulk_modulus_GPa": 181, "shear_modulus_GPa": 101, "young_modulus_GPa": 254, "poisson_ratio": 0.27, "elastically_stable": true, "elastic_constants_GPa": {"C11": 266, "C12": 132, "C13": 147, "C33": 242, "C44": 152, "C66": 138}, "density_g_per_cm3": 5.27, "hydrostatic_bulk_modulus_GPa": 181, "bulk_modulus_bounds_GPa": [181, 181], "shear_modulus_bounds_GPa": [89.6, 111], "universal_anisotropy_index": 1.2, "bulk_over_shear_modulus": 1.8, "young_moduli_along_x_y_z_GPa": [166, 166, 133], "linear_compressibilities_along_x_y_z_per_TPa": [1.78, 1.78, 1.96], "longitudinal_sound_speed_km_per_s": 7.73, "transverse_sound_speed_km_per_s": 4.37, "mean_sound_speed_km_per_s": 4.86, "debye_temperature_K": 640, "minimum_lattice_thermal_conductivity_W_per_m_K": 1.8}, "structure": {"cell": {"a": 4.574, "c": 8.815}, "sites": [["Mg", "2a", 0, 0, 0], ["Ga", "4d", 0, 0.5, 0.25], ["Ge", "2b", 0, 0, 0.5], ["N", "8i", 0.2319, 0.2319, 0.3742]], "relaxed_in": "r²SCAN", "starting_structure": "a calculated one from the Alexandria database"}, "ground_state": {"method": "r²SCAN", "program": "dft", "energy_above_hull_meV_per_atom": 24, "magnetic_order": "none"}, "run_times": {"this_property": ["r²SCAN relaxation in a fixed cell for the elastic constants (8 atoms, 200 k-points, 5 steps): 10 s on 16 vCPUs (Intel Xeon).", "r²SCAN relaxation in a fixed cell for the elastic constants, 3 runs (8 atoms, 200 k-points, 5 steps): 16 to 31 s each on 4 vCPUs (Intel Xeon), summing to 63 s.", "Together these used 6.9 vCPU-minutes."]}}